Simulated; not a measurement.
{"formula": "Eu3CrO6", "space_group": "Cmc2_1", "property": "relaxed structure and formation energy", "method": {"name": "r²SCAN", "program": "dft", "known_error": "On oxides and halides in our tests, it missed measured formation enthalpies by 0.07 eV per atom and volumes by 1% on average. Its competing phases and elements may have used any of our builds. Put on one zero, their energies agreed within 0.13 meV per atom in nine of ten, but about one magnetic run in fifty ended in another state."}, "notes": ["A learned potential took the relaxation's first steps, and DFT finished it. No distortion of lower symmetry was looked for, except any that an order of spins or orbitals brings, so the crystal may be unstable against one.", "The hull is built from a list of measured and predicted phases of these elements, in the same method. Most of those were relaxed by a learned potential and then loosely by DFT, which in a few left the potential's cell as it was.", "In our tests the cohesive energies of 22 transition metals missed by 0.4 eV per atom on average, and a compound carries its elements' errors in proportion.", "A label such as Eu1 counts that element's sites, in the structure's order.", "Our list of phases has no other structure of this formula, so none was compared.", "r²SCAN can make the volume of a compound of divalent Eu 5% too small. It also binds trivalent Eu too weakly, by about 0.6 eV for each Eu atom beyond its usual error, in our test against measurement.", "r²SCAN can give a metal moments that are too large, or that the real one lacks, and can choose the wrong order."], "caution": "Some of these results are doubtful; see the notes after them.", "structure": {"cell": {"a": 9.134, "b": 11.543, "c": 5.574}, "sites": [["Eu", "4a", 0, 0.1014, 0], ["Eu", "8b", 0.1963, 0.3967, 0.0335], ["Cr", "4a", 0, 0.3073, 0.5748], ["O", "4a", 0, 0.2901, 0.2587], ["O", "4a", 0, 0.4509, 0.6903], ["O", "8b", 0.1483, 0.2422, 0.7303], ["O", "8b", 0.1594, 0.0128, 0.27]], "relaxed_in": "r²SCAN", "before_relaxation": {"source": "a guess, made by putting other elements into another crystal's structure, and relaxing or resizing it with learned potentials", "space_group": "Cmc2_1", "cell": {"a": 9.14, "b": 11.523, "c": 5.563}, "sites": [["Eu", "4a", 0, 0.1017, 0], ["Eu", "8b", 0.196, 0.3964, 0.0371], ["Cr", "4a", 0, 0.3071, 0.5798], ["O", "4a", 0, 0.2893, 0.2628], ["O", "4a", 0, 0.4516, 0.6972], ["O", "8b", 0.1485, 0.241, 0.7376], ["O", "8b", 0.1593, 0.0139, 0.2695]]}}, "values": {"formation_energy_eV_per_atom": -2.991, "energy_above_hull_meV_per_atom": 17, "cohesive_energy_eV_per_atom": 5.7, "band_gap_eV": 0.0, "states_at_fermi_level_per_eV_per_atom": 0.98, "unenhanced_sommerfeld_coefficient_mJ_per_K2_per_mol_of_atoms": 2.31, "density_g_per_cm3": 6.83, "volume_Å3_per_atom": 14.69, "magnetic_order": "ferromagnetic", "kind_of_order_is_decided_in_this_method": true, "net_moment_μB_per_formula_unit": 21.0, "dimensions_of_bonding": 3, "is_polar": true, "nearest_neighbours_Å": {"Cr–O": 1.77, "Eu–O": 2.23}, "neighbours": {"Eu1 and Eu2": "7 O at 2.23 to 2.70 Å", "Cr": "4 O (1 at 1.77 and 3 at 1.78 Å) [CrO₄ tetrahedron, angles 100 to 118°]", "O1 and O3": "1 Cr at 1.77 to 1.78 Å and 3 Eu at 2.41 to 2.61 Å", "O2": "1 Cr at 1.78 Å and 4 Eu (2 at 2.66 and 2 at 2.70 Å)", "O4": "4 Eu at 2.23 to 2.35 Å"}, "shortest_distances_of_other_pairs_Å": {"Eu–Cr": 3.29, "Eu–Eu": 3.59}, "lowest_mixture_of_other_formulas": [{"formula": "Eu2O3", "space_group": "Ia-3", "share_of_atoms": 0.5, "formation_energy_eV_per_atom": -3.137}, {"formula": "EuCrO3", "space_group": "Pnma", "share_of_atoms": 0.5, "formation_energy_eV_per_atom": -2.88, "structure_is_from": "the Materials Project"}], "energy_above_that_mixture_meV_per_atom": 17}, "notes_on_the_results": {"notes": ["The states at the Fermi level are averaged over about 0.1 eV. Its bands overlap so little that this average may be what gives it most of them, so they and the Sommerfeld coefficient are only rough.", "Through its 7 O, Eu1 shares edges with 8 Eu and 1 Cr, and corners with 2 Eu and 1 Cr. Through its 7 O, Eu2 shares a face with 1 Eu, edges with 5 Eu and 1 Cr, and corners with 5 Eu and 3 Cr. Through its 4 O, Cr shares edges with 3 Eu, and corners with 7 Eu.", "The formation energy is relative to distorted bcc Eu (antiferromagnetic in r²SCAN), antiferromagnetic bcc Cr and O₂ molecules.", "The relaxed crystal is itself among the listed phases, one built by analogy with a form of Eu₃FeO₆.", "Its Eu has a moment of about 6 μB, which marks it as trivalent, or nearly so. The real trivalent ion has no moment in its ground state, since its orbital moment, which is left out here, cancels its spin. r²SCAN also puts its one empty majority-spin 4f level at or just above the Fermi level, which closes any real gap or makes it far too narrow.", "Any gap is under 0.05 eV, as the valence and conduction bands touch or nearly do. r²SCAN puts europium's filled 4f states too high, which often closes a gap, and then makes its magnetic order unreliable. In that functional the crystal's electrons nearly fill whole bands, so the real one may well be a semiconductor."]}, "run_times": {"relaxation_and_ground_state": ["The learned potential PET-OMat, first guess at the structure, which DFT may not use (20 atoms): 8 s on 4 vCPUs (AMD EPYC).", "r²SCAN single point (20 atoms, 36 k-points, spin-polarised): 59 s on 4 vCPUs (Intel Xeon).", "r²SCAN single point, 26 runs (spin-polarised): from 9 s (20 atoms, 90 k-points, light settings) to 2.3 min (40 atoms, 144 k-points) on 16 vCPUs, summing to 15 min.", "r²SCAN relaxation (20 atoms, 128 k-points, spin-polarised, 6 steps): 55 s on 16 vCPUs (Intel Xeon).", "r²SCAN single point with band energies, 2 runs (20 atoms, 288 k-points, spin-polarised): 65 s (bands at 25 k-points) and 2.7 min (bands at 141 k-points) on 16 vCPUs (Intel Xeon).", "Together these used 5.3 vCPU-hours."]}}